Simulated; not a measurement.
{"formula": "TiCoRuSi", "space_group": "F-43m", "property": "optical response and colour of a metal", "method": {"name": "r²SCAN", "program": "dft", "known_error": "In our tests on 21 metals, its reflectance near 633 nm missed the measured one by 4 percentage points in the median, but by 19 to 28 in copper, TiN and AuAl₂, and in an earlier test by 38 in VN."}, "notes": ["The spectrum is that of independent particles, without local fields or spin–orbit coupling. The free electrons' damping isn't calculated, but taken as 0.1 eV. The transitions between bands are smeared by 0.1 eV, and their lifetimes, which would smooth peaks and dips, are left out.", "A reflectance is a flat surface's at normal incidence, and the colour is that of its mirror reflection in daylight. They and ε are means over polarisations. The film is free-standing and has that mean ε, and the sunlight is AM1.5G. The sphere is far smaller than the wavelength, and a value for a range is a mean over photon energy. The dip is the lowest clear local minimum from 390 to 750 nm, and its place is only rough.", "These are the figures of the magnetic order that is given, and can change much with that order. The plasma energy and colour can be far off if the moments are false. Its magnetic order, with its orbitals, has less symmetry than the structure, and so adds to any difference between polarisations. Domains, or warmth, would average that part out.", "The lowest plasmon is taken as the first energy at which ε₁ rises through zero with an ε₂ under 2, or under 5 if that zero is sharp. The strongest peak of energy loss can lie far higher. Over 8 eV ε₁ often grazes zero, so the plasmon can be many eV wide, and another zero could have counted. Its energy hasn't been tested against measurement.", "The remaining notes are on the crystal's structure and ground state.", "r²SCAN puts the magnetic metals Cr, Fe and Co too low in energy beside many of their compounds, so one that has been made can seem unstable, most of all where that element is among its competing phases.", "r²SCAN can give a metal moments that are too large, or that the real one lacks, and can choose the wrong order."], "structure": {"cell": {"a": 5.862}, "sites": [["Ti", "4a", 0, 0, 0], ["Co", "4c", 0.25, 0.25, 0.25], ["Ru", "4d", 0.75, 0.75, 0.75], ["Si", "4b", 0.5, 0.5, 0.5]], "relaxed_in": "r²SCAN", "starting_structure": "a calculated one from the Open Quantum Materials Database"}, "values": {"unscreened_plasma_energy_of_free_electrons_eV": 3.01, "lowest_plasmon_eV": 19.66, "interband_onset_eV": null, "reflectance_percent": {"450 nm": 54, "550 nm": 46, "633 nm": 43, "650 nm": 44}, "permittivity_at_633_nm": {"ε1": 16, "ε2": 13}, "dip_in_reflectance": {"wavelength_nm": 600, "reflectance_percent": 43}, "interband_ε2": {"0.5 eV": 28, "0.75 eV": 17, "1 eV": 5.3, "1.25 eV": 8.5, "1.5 eV": 13, "2 eV": 12, "3 eV": 25, "5 eV": 13}, "colour_CIELAB": {"L*": 74, "a*": -1, "b*": -8, "C*": 8}, "sunlight_absorbed_by_an_opaque_piece_percent": 53, "daylight_through_a_10_nm_film_percent": 25, "width_of_hyperbolic_range_eV": null, "absorption_of_a_small_sphere_in_water_um2_per_um3": {"400 to 700 nm": 5.5, "700 to 1350 nm": 3.1}, "mean_interband_ε2_from_800_to_2500_nm": 13}, "ground_state": {"method": "r²SCAN", "program": "dft", "energy_above_hull_meV_per_atom": 90, "magnetic_order": "antiferromagnetic"}, "notes_on_the_results": {"notes": ["The free electrons' plasma energy is 3.01 eV (3.1 along b, 3.1 along a and 2.9 along c). The mean ε₁ first rises through zero at 0.79 eV, but with an ε₂ of 17 that is too damped to count as a plasmon. The lowest zero that is sharp, or has little loss, is the plasmon at 19.66 eV.", "Up to 8 eV, the mean ε₂ of the transitions between bands has local peaks of 16 at 1.7 eV and 30 at 3.6 eV. It is already over 1 at 0.3 eV, the lowest energy that is looked at, so no onset is given. A clear window, in which it stays under 1 just above the plasmon, is looked for only where the plasmon lies under 5 eV.", "At 633 nm, depending on the polarisation, the reflectance runs from 42 to 44%, a contrast of 2 points.", "Between 0.5 and 5 eV, a small sphere of it in water absorbs with its most prominent peak at 0.93 eV, where its cross-section for each volume is 6.7 μm² per μm³ and ε is 3.4 + 9.9i. By 5 eV that cross-section has risen further, to 42. The sphere's plasmon needs ε₁ near −3.5 and a small ε₂.", "From 0.67 eV to 0.81 eV, ε₁ is negative for one polarisation and positive for another, and that is the widest of several such stretches. But to count as hyperbolic it has to be larger in size than ε₂ in both, and no such range is 0.05 eV wide. Within that stretch it comes nearest at 0.77 eV, where ε is −1.5 + 18i along b and 1.5 + 19i along c.", "The order of its spins splits polarisations that the structure makes alike, so its contrast between polarisations and any hyperbolic range may owe something to that order, and aren't given as values."]}, "run_times": {"this_property": ["r²SCAN single point with independent-particle optics (8 atoms, 864 k-points, 113 bands, k·p interpolation between the k-points, spin-polarised): 3.6 min on 4 vCPUs (Intel Xeon)."]}}